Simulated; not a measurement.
{"formula": "CsTmZnTe3", "space_group": "Cmcm", "property": "an insulator's quasiparticle gap, as photoemission measures it", "method": {"name": "G₀W₀, starting from the crystal as relaxed in r²SCAN+rVV10", "program": "dft", "settings": {"start": "HSE06"}, "as_run": ["G₀W₀ from HSE06, by the DFT code, on the structure that r²SCAN+rVV10 relaxed in the DFT code, with the screening's full dependence on frequency and without spin–orbit coupling or phonons."], "by_quantity": ["band gap, least direct gap: G₀W₀ from HSE06"], "in_general": "One step of many-body perturbation theory corrects a starting functional's band edges for screened exchange and correlation. Excitons, phonons and spin–orbit coupling, which usually lower absorption edges, are left out. Started from r²SCAN it averaged 0.1 eV above 24 simple solids' measured gaps, and started from HSE06 0.3, scattering by 0.2. From r²SCAN, shallow filled d levels left gaps too narrow, by 1.4 eV in CuCl and 0.5 in ZnO, probably partly because our basis is incomplete. The DFT code calculates the quasiparticle levels. Our own scripts extrapolate them in plane waves and k-points, interpolate the corrections onto the crystal's denser bands, and for heavy atoms may estimate spin–orbit coupling from its effect in r²SCAN.", "caveats": ["Our PAW files hold the 4f electrons of Tm in the core, as those of a trivalent ion, so its 4f moments and levels are left out unless a method treats that shell by name."]}, "notes": ["G₀W₀ from HSE06, by the DFT code, on the structure that r²SCAN+rVV10 relaxed in the DFT code, with the screening's full dependence on frequency and without spin–orbit coupling or phonons."], "values": {"band_gap_by_G₀W₀_from_HSE06_in_eV": 2.84, "least_direct_gap_by_G₀W₀_from_HSE06_in_eV": 2.85, "excess_of_the_least_direct_gap_over_the_band_gap_by_G₀W₀_from_HSE06_in_eV": 0}, "structure": {"cell": {"a": 4.346, "b": 16.742, "c": 11.509}, "sites": [["Cs", "4c", 0, 0.2549, 0.25], ["Tm", "4a", 0, 0, 0], ["Zn", "4c", 0, 0.5401, 0.25], ["Te", "4c", 0, 0.9419, 0.25], ["Te", "8f", 0, 0.3784, 0.5547]], "relaxed_in": "r²SCAN+rVV10", "starting_structure": "a measured one from the Crystallography Open Database"}, "notes_on_the_results": {"notes": ["Band gap by G₀W₀: 2.84 eV, direct, at Γ. Other k-points, in another valley or along a flat band, lie so near an edge in energy that whether the gap is direct is too close to tell. Taken at face value, the conduction band is about as high at the zone-boundary point k = (0, 1, 0) as at Γ. Here k is in the reciprocal axes of the conventional cell.", "In HSE06, G₀W₀'s two edge states lie 2.10 eV apart. With bare exact exchange in place of HSE06's exchange and correlation they would lie 7.3 eV apart, so screening takes back 4.5 eV. The quasiparticles' weights Z are 0.80 at the top and 0.81 at the bottom.", "Convergence: 20 k-points, with the screening and the empty bands cut off at 100 eV, give an unconverged 2.64 eV. Extrapolating the mesh, from 6 and 20 points, changes that by +0.01 eV. Extrapolating the basis, by runs with harder PAW files and cutoffs of up to 260 eV on a coarser mesh, from r²SCAN, and by a remainder that is fitted to higher cutoffs in small cells, changes it by +0.19 eV. The numerical error is about ±0.06 eV, mostly from the basis.", "The 4f electrons of Tm are held in the core, so this is the gap between the other bands, and any 4f level inside it is missed. There is no harder PAW file with that core, so every run has the usual one for Tm. Spin–orbit coupling on Te can narrow the gap by tenths of an eV or more where its p or d states form a band edge, above all a degenerate one."], "on_the_method": {"caveats": ["The numerical error is about ±0.06 eV, mostly from the basis."], "uncertainty_of_the_calculation": {"band gap": "0.06 eV"}}}, "run_times": {"this_calculation": ["G₀W₀@HSE06 quasiparticle energies with their ground state (12 atoms, 6 k-points, 1,031 bands, 100 eV screening cutoff): 99 s on 4 vCPUs (AMD EPYC).", "G₀W₀@HSE06 quasiparticle energies with their ground state (12 atoms, 20 k-points, 1,031 bands, 100 eV screening cutoff): 3.2 min on 16 vCPUs (AMD EPYC).", "G₀W₀@r²SCAN quasiparticle energies with their ground state, 2 runs (12 atoms, 4 k-points): 26 s (1,031 bands, 100 eV screening cutoff) and 69 s (1,111 bands, 105 eV screening cutoff) on 4 vCPUs (AMD EPYC).", "G₀W₀@r²SCAN quasiparticle energies with their ground state (12 atoms, 4 k-points, 2,103 bands, 165 eV screening cutoff): 3.7 min on 16 vCPUs (Intel Xeon).", "G₀W₀@r²SCAN quasiparticle energies with their ground state (12 atoms, 4 k-points, 4,074 bands, 260 eV screening cutoff): 2.7 min on 60 vCPUs (AMD EPYC).", "r²SCAN+rVV10 single point with band energies (12 atoms, 24 k-points, bands at 8 k-points): 9 s on 4 vCPUs (AMD EPYC).", "Together these used 4.8 vCPU-hours."]}}